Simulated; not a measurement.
{"formula": "BaIrO3", "space_group": "Pm-3m", "property": "relaxed structure and ground state", "method": {"name": "r²SCANh", "program": "dft", "in_general": "The crystal is relaxed with density functional theory in a plane-wave PAW code, using r²SCANh, a hybrid of r²SCAN with a tenth of exact exchange, with spin. DFT starts from a learned potential's guess (PET-MAD or PET-OMat) where that lies near the starting structure, and from the starting structure too where the guess goes far. A few collinear magnetic orders are tried wherever a moment survives, and the relaxation keeps the starting symmetry unless such an order lowers it. All this is at 0 K, for perfectly ordered crystals, without zero-point energy, spin–orbit coupling, a Hubbard U or long-range dispersion forces. Here r²SCAN relaxes each crystal first and searches its magnetic orders. r²SCANh then relaxes it again on a coarser k-mesh, and its energy is corrected to the usual mesh by the change that r²SCAN shows between the two. That leaves an error of about 2 meV per atom in an insulator, and up to 20 in a metal. Where both functionals give a crystal no moments and a gap of over 0.15 eV, and r²SCAN shows that the coarser mesh displaces its structure, that is corrected in the same way."}, "values": {"volume_Å3_per_atom": 12.94, "density_g_per_cm3": 9.69, "formation_energy_eV_per_atom": -1.693, "band_gap_eV": 0.0, "magnetic_order": "ferromagnetic", "net_spin_moment_μB_per_formula_unit": 1.0, "largest_atomic_spin_moment_μB": 0.46}, "structure": {"cell": {"a": 4.015}, "sites": [["Ba", "1a", 0, 0, 0], ["Ir", "1b", 0.5, 0.5, 0.5], ["O", "3c", 0, 0.5, 0.5]], "relaxed_in": "r²SCANh", "starting_structure": "a calculated one from the Materials Project", "before_relaxation": {"space_group": "Pm-3m", "cell": {"a": 4.077}, "sites": [["Ba", "1a", 0, 0, 0], ["Ir", "1b", 0.5, 0.5, 0.5], ["O", "3c", 0, 0.5, 0.5]]}}, "notes_on_the_results": {"notes": ["Relaxed BaIrO₃: space group Pm-3m, 5 atoms in the primitive cell, 12.94 Å³ per atom, 9.69 g/cm³", "Neighbours: Ba has 12 O at 2.84 Å [BaO₁₂ cuboctahedron]. Ir has 6 O at 2.01 Å [IrO₆ octahedron]. O has 2 Ir at 2.01 Å (180° apart) and 4 Ba at 2.84 Å. The shortest Ba–Ir distance is 3.48 Å.", "Formation energy: −1.693 eV per atom, from bcc Ba (space group Im-3m), fcc Ir (space group Fm-3m) and O₂ molecules.", "Magnetism: ferromagnetic, with a net moment of 1.00 μB per formula unit (μ₀M = 0.180 T). The pairs that O bridges at over 140° are Ir–O–Ir at 4.01 Å (180°). The moments within atomic spheres, whose radii are about 0.4 of each atom's shortest bond and so grow with it, are Ir 0.46; O 0.14 and 0.11 μB. r²SCAN searched the magnetic orders from nine collinear starts, and its best with opposed spins was then relaxed in r²SCANh too. In r²SCANh that lies 1.2 meV per Ir above parallel spins, give or take 250 on these k-meshes, which is too little to rank them. In r²SCAN itself, the best order with opposed spins lies 3.9 meV per Ir below parallel spins.", "This order strains the crystal by up to 0.4%, which is averaged out in the structure above.", "r²SCANh began from r²SCAN's result, and ran on a coarser k-mesh. r²SCAN doesn't end in one state on that mesh and on the usual one, so it can't correct the energy for that mesh, which may leave it off by up to 50 meV per atom.", "r²SCAN had relaxed the crystal to 13.05 Å³ per atom.", "Band gap (r²SCANh): none, so it is a metal. The run keeps the crystal's symmetry, so it would miss a gap that needs orbitals or charges to order."]}, "run_times": {"this_calculation": ["The learned potential PET-MAD, first guess at the structure, which DFT may not use (5 atoms): 11 s on 4 vCPUs (AMD EPYC).", "r²SCAN single point, 36 runs: from 3 s (5 atoms, 7×7×7 k-mesh, light settings) to 21 s (10 atoms, 648 k-points, spin-polarised) on 4 vCPUs, summing to 5.7 min.", "r²SCAN single point (10 atoms, 864 k-points, spin-polarised): 8 s on 16 vCPUs (AMD EPYC).", "r²SCAN relaxation (5 atoms, 9×9×9 k-mesh, spin-polarised, 4 steps): 12 s on 4 vCPUs (Intel Xeon).", "r²SCAN relaxation, 2 runs (10 atoms, spin-polarised): 7 s (294 k-points, 5 steps) and 12 s (864 k-points, 4 steps) on 16 vCPUs (AMD EPYC).", "r²SCAN+U single point, 18 runs: from 4 s (5 atoms, 7×7×7 k-mesh, light settings) to 9 s (5 atoms, 1,372 k-points, spin-polarised) on 4 vCPUs, summing to 1.9 min.", "r²SCAN+U single point, 2 runs (spin-polarised): 7 s (10 atoms, 864 k-points) and 9 s (20 atoms, 128 k-points, light settings) on 16 vCPUs (AMD EPYC).", "r²SCAN+U search for the lowest filling of the orbitals, 2 runs (spin-polarised, light settings): 5 s (10 atoms, 18 k-points) and 31 s (5 atoms, 54 k-points) on 4 vCPUs (Intel Xeon).", "r²SCAN+U single point (5 atoms, 7×7×7 k-mesh, spin-polarised, light settings): 3 s on 4 vCPUs (Intel Xeon).", "r²SCANh single point, 6 runs: from 11 s (5 atoms, 256 k-points) to 5.4 min (10 atoms, 128 k-points, spin-polarised) on 16 vCPUs, summing to 14 min.", "PBEsol+U single point, 11 runs: from 4 s (5 atoms, 54 k-points) to 7 s (10 atoms, 18 k-points, spin-polarised) on 4 vCPUs (Intel Xeon), summing to 64 s.", "PBEsol+U search for the lowest filling of the orbitals, 2 runs (10 atoms, 18 k-points, spin-polarised, light settings): 22 to 65 s each on 4 vCPUs (Intel Xeon).", "r²SCANh relaxation, 3 runs: from 59 s (5 atoms, 256 k-points, 4 steps) to 6.3 min (10 atoms, 128 k-points, spin-polarised, 4 steps) on 16 vCPUs, summing to 11 min.", "Together these used 7.8 vCPU-hours."]}}